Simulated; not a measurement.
{"series": "Adatoms on Cu(100) with Sb in a quarter of its top layer", "what_changes": "the adatom", "about": "These values are gathered from the members' own records, and the series may have further members that aren't given here. A pair of members is compared in the methods that have both. The methods disagree on it if two put it in opposite orders, each by more than any stated margin, and it's otherwise too close to tell if one is within that margin. Signs are counted likewise. A percentage is null where the mean size is within the margin. Agreement between methods doesn't show that they're right.", "quantities": [{"quantity": "adsorption energy, in eV", "methods_and_checks": ["Plane-wave PAW in the DFT code. Sites and paths were searched on a learned potential that was corrected to each member's first method, and were converged in every semilocal one, while any hybrid's values are single points. An adsorption energy is from the clean slab and the free atom, and is negative where the atom binds. Against 26 measured adsorption energies of metal atoms, nearly all on metals, r²SCAN+rVV10's median error is 26% (0.53 eV; always guessing the measured median gives 15%), and it binds too strongly in 21. That misses our mark of 10%."], "members": [{"member": "Co", "note": "Its own record lists a doubt, and the adatom is only metastable on the surface. A rearranged structure has an adsorption energy of -4.14 eV in r²SCAN+rVV10.", "r²SCAN+rVV10": -2.93, "PBEsol": -3.326, "RPBE": -2.252}, {"member": "Cu", "note": "Its own record lists a doubt, and the adatom is only metastable on the surface. A rearranged structure has an adsorption energy of -3.77 eV in r²SCAN+rVV10.", "r²SCAN+rVV10": -2.904, "PBEsol": -2.899, "RPBE": -2.067}, {"member": "Mo", "note": "Its own record lists a doubt, and the adatom is only metastable on the surface. A rearranged structure has an adsorption energy of -4.39 eV in r²SCAN+rVV10.", "r²SCAN+rVV10": -2.276, "PBEsol": -2.781, "RPBE": -1.869}, {"member": "Ru", "note": "Its own record lists a doubt, and the adatom is only metastable on the surface. A rearranged structure has an adsorption energy of -5.70 eV in r²SCAN+rVV10.", "r²SCAN+rVV10": -3.519, "PBEsol": -4.243, "RPBE": -2.954}], "agreement": {"margin": 0.02, "all methods": {"on_each_member's_sign": {"agree": 4, "disagree": 0}, "on_each_pair's_order": {"agree": 6, "disagree": 0}}, "PBEsol against r²SCAN+rVV10": {"on_each_member's_sign": {"agree": 4, "disagree": 0}, "on_each_pair's_order": {"agree": 6, "disagree": 0}, "mean_difference": -0.405, "mean_absolute_difference_as_percent_of_the_mean_size": 14.0, "mean_absolute_difference_in_changes_between_members_as_percent_of_their_mean_size": 61.1}, "RPBE against r²SCAN+rVV10": {"on_each_member's_sign": {"agree": 4, "disagree": 0}, "on_each_pair's_order": {"agree": 6, "disagree": 0}, "mean_difference": 0.622, "mean_absolute_difference_as_percent_of_the_mean_size": 21.4, "mean_absolute_difference_in_changes_between_members_as_percent_of_their_mean_size": 37.4}}}, {"quantity": "barrier for exchange with a surface atom, in eV", "methods_and_checks": ["Plane-wave PAW in the DFT code. Sites and paths were searched on a learned potential that was corrected to each member's first method, and were converged in every semilocal one, while any hybrid's values are single points. In an exchange the adatom takes a surface atom's place, and that atom becomes the adatom. On flat faces, mostly of metals, r²SCAN+rVV10's barriers have a median error of 26% against 87 measurements, which misses our mark of 20%. No strained, capped, alloyed or partly covered metal was among them."], "members": [{"member": "Cu", "note": "Its own record lists a doubt, and the adatom is only metastable on the surface. A rearranged structure has an adsorption energy of -3.77 eV in r²SCAN+rVV10.", "r²SCAN+rVV10": 0.187, "PBEsol": 0.276, "RPBE": 0.166}, {"member": "Mo", "note": "Its own record lists a doubt, and the adatom is only metastable on the surface. A rearranged structure has an adsorption energy of -4.39 eV in r²SCAN+rVV10.", "r²SCAN+rVV10": 0.0, "PBEsol": 0.001, "RPBE": 0.015}], "agreement": {"margin": 0.02, "all methods": {"on_each_member's_sign": {"agree": 1, "disagree": 0, "too_close_to_tell": 1}, "on_each_pair's_order": {"agree": 1, "disagree": 0}}, "PBEsol against r²SCAN+rVV10": {"on_each_member's_sign": {"agree": 1, "disagree": 0, "too_close_to_tell": 1}, "on_each_pair's_order": {"agree": 1, "disagree": 0}, "mean_difference": 0.045, "mean_absolute_difference_as_percent_of_the_mean_size": 48.1, "mean_absolute_difference_in_changes_between_members_as_percent_of_their_mean_size": 47.1}, "RPBE against r²SCAN+rVV10": {"on_each_member's_sign": {"agree": 1, "disagree": 0, "too_close_to_tell": 1}, "on_each_pair's_order": {"agree": 1, "disagree": 0}, "mean_difference": -0.003, "mean_absolute_difference_as_percent_of_the_mean_size": 19.3, "mean_absolute_difference_in_changes_between_members_as_percent_of_their_mean_size": 19.3}}}]}